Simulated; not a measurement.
{"formula": "K3Cd2RhO6", "space_group": "C2/m", "property": "magnetic ground state among collinear orders", "method": {"name": "r²SCAN", "program": "dft", "known_error": "On oxides and halides that come out as metals without a U in our tests, it told rightly whether a magnet has a net moment or is an antiferromagnet in 25 of 44, and gave moments to 32 of 38 that have no magnetic order. Its competing phases and elements may have used any of our builds. Put on one zero, their energies agreed within 0.13 meV per atom in nine of ten, but about one magnetic run in fifty ended in another state."}, "notes": ["The moments are spins alone, and a site's is that within a sphere whose radius is about 0.4 of its atom's shortest bond. That holds only a third to three quarters of a 4d or 5d ion's spin.", "A label such as O1 counts that element's sites, in the structure's order.", "Without a U, r²SCAN can turn an insulating oxide or halide with moments into a metal.", "r²SCAN can give a metal moments that are too large, or that the real one lacks, and can choose the wrong order."], "caution": "Some of these results are doubtful; see the notes after them.", "values": {"magnetic_order": "antiferromagnetic", "kind_of_order_is_decided_in_this_method": false, "net_moment_μB_per_formula_unit": 0.0, "site_moments_μB": {"Rh": [0.92, -0.92], "O1": [0.13, -0.13], "O2": [0.13, -0.13]}, "list_of_orders": [{"order": "the ground state's order (spins opposed in none of the Rh–Rh pairs at 5.77 Å, all at 6.24 Å and all at 7.07 Å)", "energy_meV_per_magnetic_atom": -0.1}, {"order": "parallel spins", "energy_meV_per_magnetic_atom": 0}, {"order": "spins opposed in 1/3 of the Rh–Rh pairs at 5.77 Å, half at 6.24 Å and all at 7.07 Å", "energy_meV_per_magnetic_atom": 31}, {"order": "spins opposed in 2/3 of the Rh–Rh pairs at 5.77 Å, none at 6.24 Å and all at 7.07 Å", "energy_meV_per_magnetic_atom": 80}]}, "structure": {"cell": {"a": 5.775, "b": 9.989, "c": 6.241, "beta": 107.99}, "sites": [["K", "2a", 0, 0, 0], ["K", "4g", 0, 0.3272, 0], ["Cd", "4h", 0, 0.1661, 0.5], ["Rh", "2d", 0, 0.5, 0.5], ["O", "4i", 0.2745, 0, 0.6866], ["O", "8j", 0.2066, 0.3552, 0.6839]], "relaxed_in": "r²SCAN", "starting_structure": "a calculated one from the Alexandria database"}, "ground_state": {"method": "r²SCAN", "program": "dft", "energy_above_hull_meV_per_atom": 0}, "notes_on_the_results": {"notes": ["By their coarse meshes of k-points, the list's energies can be several meV off.", "The magnetic order is undecided, since the lowest states are too close to rank with confidence. One of them has a net moment of 2.0 μB per formula unit, and the values are for another. Spins are parallel out to 5.77 Å, and opposed in all of the Rh–Rh pairs at 6.24 Å and in all at 7.07 Å. The spins form alternating (001) layers, 5.9 Å apart.", "This is the lowest state found from eight collinear starts. The list's distances and energies, per Rh, are from rougher runs with fewer k-points, on the structure relaxed from parallel spins. With the full k-points, and relaxed only where that promised a gain, this state lies 1.2 meV per Rh below parallel spins. Relaxing this order promised next to no gain, so its structure is the one to which the parallel start relaxed. The list leaves out further states, from +81 up.", "The ground state leaves out spin–orbit coupling, which is strong on Rh, and can change or remove the moments, and with them the order and any gap."]}}